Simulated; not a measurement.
{"formula": "CeNi2Al3", "space_group": "P6/mmm", "property": "magnetic ground state among collinear orders", "method": {"name": "r²SCAN", "program": "dft", "known_error": "On compounds of Ce, Yb and the actinides in our tests, it told rightly whether a magnet has a net moment or is an antiferromagnet in 29 of 41, and gave moments to 30 of 43 that have no magnetic order."}, "notes": ["The moments are spins alone, and a site's is that within a sphere whose radius is about 0.4 of its atom's shortest bond.", "r²SCAN leaves the 4f electron of trivalent Ce at the Fermi level, which can make an insulator a metal. A partly filled 4f shell has several states in r²SCAN, and a calculation can end in one that is up to 0.1 eV per atom above the lowest.", "r²SCAN can give a metal moments that are too large, or that the real one lacks, and can choose the wrong order.", "The moment on Ce is the spin alone, without the orbital moment, which opposes the spin and is usually larger."], "caution": "Some of these results are doubtful; see the notes after them.", "structure": {"cell": {"a": 5.267, "c": 4.023}, "sites": [["Ce", "1a", 0, 0, 0], ["Ni", "2c", "1/3", "2/3", 0], ["Al", "3g", 0.5, 0, 0.5]], "relaxed_in": "r²SCAN", "starting_structure": "a calculated one from the Materials Project"}, "values": {"magnetic_order": "antiferromagnetic", "kind_of_order_is_decided_in_this_method": true, "net_moment_μB_per_formula_unit": 0.0, "site_moments_μB": {"Ce": [0.58, -0.58]}, "list_of_orders": [{"order": "the ground state's order (spins opposed in none of the Ce–Ce pairs at 4.02 Å and 2/3 at 5.27 Å)", "energy_meV_per_magnetic_atom": -17.7}, {"order": "spins opposed in all of the Ce–Ce pairs at 4.02 Å and 2/3 at 5.27 Å", "energy_meV_per_magnetic_atom": -10.2}, {"order": "parallel spins", "energy_meV_per_magnetic_atom": 0}, {"order": "spins opposed in all of the Ce–Ce pairs at 4.02 Å and none at 5.27 Å", "energy_meV_per_magnetic_atom": 1.3}]}, "ground_state": {"method": "r²SCAN", "program": "dft", "energy_above_hull_meV_per_atom": 13}, "notes_on_the_results": {"notes": ["By their coarse meshes of k-points, the list's energies can be several meV off.", "The crystal lies 13 meV per atom above another structure of this formula, one built by analogy with a form of LaNi₂Al₃, in space group Cmcm.", "Spins are parallel out to 4.02 Å, and opposed in 2/3 of the Ce–Ce pairs at 5.27 Å and in 2/3 at 6.63 Å. The spins form alternating (100) layers, 4.6 Å apart.", "This is the lowest state found from five collinear starts. The list's distances and energies, per Ce, are from rougher runs with fewer k-points, on the structure relaxed from parallel spins. With the two compared states relaxed and with the full k-points, this state lies 15.3 meV per Ce below parallel spins. The list leaves out the state without moments, which lies at +8.3."]}}